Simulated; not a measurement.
{"formula": "TiNiGa", "space_group": "P6_3/mmc", "property": "Bader charges", "method": {"name": "r²SCAN, with Bader's analysis of the density", "program": "our DFT code", "known_error": "In our tests on over 100 crystals, our DFT code's and VASP's mean charges of an element differed by 0.01 e in the median, and by about 0.3 e at most, in perchlorates, where our DFT code's match a calculation with all the electrons."}, "notes": ["A Bader charge is not an oxidation state: in a salt it's usually smaller, and in an alloy it also counts how the atoms share the space.", "Our own script averages the atoms' charges, and gives any maximum of the density on a bond between two like atoms of a non-metal or metalloid to those atoms.", "Electrons between the atoms, as in an electride, count as an atom's unless the density has a maximum there.", "The remaining notes are on the crystal's structure and ground state.", "r²SCAN can give a metal moments that are too large, or that the real one lacks, and can choose the wrong order."], "caution": "The crystal's structure or ground state is in some doubt; see the notes after the results.", "structure": {"cell": {"a": 4.167, "c": 5.419}, "sites": [["Ti", "2a", 0, 0, 0], ["Ni", "2c", "1/3", "2/3", 0.25], ["Ga", "2d", "1/3", "2/3", 0.75]], "relaxed_in": "r²SCAN", "starting_structure": "a calculated one from the Alexandria database"}, "values": {"mean_charges_e": {"Ti": 1.28, "Ni": -0.85, "Ga": -0.43}, "mean_basin_volumes_Å3": {"Ti": 10.4, "Ni": 14.9, "Ga": 15.4}}, "ground_state": {"method": "r²SCAN", "program": "our DFT code", "energy_above_hull_meV_per_atom": 29, "magnetic_order": "antiferromagnetic"}, "notes_on_the_results": {"notes": ["The remaining notes are on the crystal's structure and ground state.", "The crystal lies 29 meV per atom above another structure of this formula, a measured one (COD 1522447) in space group P-62m.", "In its magnetic order, a distortion shifts atoms by up to 0.02 Å, which is averaged out in the structure that is given."]}, "run_times": {"this_property": ["Our DFT code, r²SCAN single point with Bader charges (12 atoms, 720 k-points, spin-polarised): 30 s on 16 vCPUs (AMD EPYC)."]}}